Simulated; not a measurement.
{"formula": "CaZrCl6", "space_group": "C2/m", "property": "spin–orbit splittings at the band edges", "method": {"name": "r²SCAN with spin–orbit coupling", "program": "dft", "known_error": "In our tests on 11 semiconductors with no atom heavier than tellurium, r²SCAN's split-off energies were typically 5% under the measured ones (in Carrier and Wei, arXiv:cond-mat/0403409), while its gaps are usually too narrow, and its spin splittings have had only one test against measurement (Sakano et al., arXiv:1205.3005)."}, "notes": ["The bands, and so the gap, were made self-consistent with spin–orbit coupling, with no atom moved.", "The crystal has an inversion, which with time reversal keeps every level twofold, so no band's spins are split.", "Coordinates of k are in the reciprocal axes of the conventional cell.", "The remaining notes are on the crystal's structure and ground state.", "The gap of a halide in r²SCAN+rVV10 is typically 25 to 35% too narrow, by our tests."], "caution": "The crystal's structure or ground state is in some doubt; see the notes after the results.", "values": {"r²SCAN_gap_without_the_coupling_eV": 3.7, "r²SCAN_gap_with_the_coupling_eV": 3.69, "valence_top_at": "near k = (0.61, 0.01, −0.6)", "conduction_bottom_at": "zone-boundary point k = (0, 1, 0)", "valence_spin_splitting_meV": 0, "valence_spin_splitting_coefficient_α_eV_Å": 0, "conduction_spin_splitting_meV": 0, "conduction_spin_splitting_coefficient_α_eV_Å": 0}, "structure": {"cell": {"a": 6.51, "b": 10.834, "c": 6.433, "beta": 106.38}, "sites": [["Ca", "2a", 0, 0, 0], ["Zr", "2d", 0, 0.5, 0.5], ["Cl", "4i", 0.2519, 0, 0.7264], ["Cl", "8j", 0.2204, 0.3399, 0.7363]], "relaxed_in": "r²SCAN+rVV10", "starting_structure": "a calculated one from the Alexandria database"}, "ground_state": {"method": "r²SCAN+rVV10", "program": "dft", "energy_above_hull_meV_per_atom": 15, "magnetic_order": "none"}, "notes_on_the_results": {"notes": ["Without the coupling, neither edge is a threefold level that lies clear of the other bands, so no split-off energy is given.", "The remaining notes are on the crystal's structure and ground state.", "Another structure of this formula, one from Alexandria in space group R-3, lies 10 meV per atom below the crystal."]}, "run_times": {"this_property": ["r²SCAN single point, 2 runs (8 atoms): 11 s (45 k-points) and 21 s (192 k-points) on 4 vCPUs (Intel Xeon).", "r²SCAN single point with band energies, 2 runs (8 atoms, 45 k-points): 7 s (bands at 24 k-points) and 32 s (bands at 76 k-points) on 4 vCPUs.", "r²SCAN+SOC single point with band energies (8 atoms, 45 k-points, with a search for the band edges over many further k-points): 13 s on 16 vCPUs (AMD EPYC).", "Together these used 8.2 vCPU-minutes."]}}